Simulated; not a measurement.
{"formula": "PdTe2Se4", "space_group": "Cmmm", "property": "optical response and colour of a metal", "method": {"name": "r²SCAN+rVV10", "program": "dft", "known_error": "In our tests on 21 metals, its reflectance near 633 nm missed the measured one by 4 percentage points in the median, but by 19 to 28 in copper, TiN and AuAl₂, and in an earlier test by 38 in VN."}, "notes": ["The spectrum is that of independent particles, without local fields or spin–orbit coupling. The free electrons' damping isn't calculated, but taken as 0.1 eV. The transitions between bands are smeared by 0.1 eV, and their lifetimes, which would smooth peaks and dips, are left out.", "A reflectance is a flat surface's at normal incidence, and the colour is that of its mirror reflection in daylight. They and ε are means over polarisations. The film is free-standing and has that mean ε, and the sunlight is AM1.5G. The sphere is far smaller than the wavelength, and a value for a range is a mean over photon energy.", "The lowest plasmon is taken as the first energy at which ε₁ rises through zero with an ε₂ under 2, or under 5 if that zero is sharp. The strongest peak of energy loss can lie far higher. Over 8 eV ε₁ often grazes zero, so the plasmon can be many eV wide, and another zero could have counted. Its energy hasn't been tested against measurement."], "structure": {"cell": {"a": 8.696, "b": 11.181, "c": 3.879}, "sites": [["Pd", "2a", 0, 0, 0], ["Te", "4f", 0.25, 0.25, 0.5], ["Se", "4h", 0.1993, 0, 0.5], ["Se", "4i", 0, 0.2329, 0]], "relaxed_in": "r²SCAN+rVV10", "starting_structure": "a calculated one from the Alexandria database"}, "values": {"unscreened_plasma_energy_of_free_electrons_eV": 4.85, "least_unscreened_plasma_energy_over_polarisations_eV": 4.53, "polarisation_of_plasmon_and_onset": "along a", "lowest_plasmon_eV": 18.38, "interband_onset_eV": null, "reflectance_percent": {"450 nm": 71, "550 nm": 73, "633 nm": 77, "650 nm": 77}, "permittivity_at_633_nm": {"ε1": -18, "ε2": 14}, "interband_ε2": {"0.5 eV": 129, "0.75 eV": 126, "1 eV": 71, "1.25 eV": 35, "1.5 eV": 22, "2 eV": 13, "3 eV": 7.9, "5 eV": 2.0}, "plasmonic_quality_−ε1/ε2_at_633_nm": 1.3, "colour_CIELAB": {"L*": 89, "a*": 1, "b*": 2, "C*": 3}, "sunlight_absorbed_by_an_opaque_piece_percent": 22, "daylight_through_a_10_nm_film_percent": 27, "width_of_hyperbolic_range_eV": 0.0, "absorption_of_a_small_sphere_in_water_um2_per_um3": {"400 to 700 nm": 15, "700 to 1350 nm": 2.4}, "mean_interband_ε2_from_800_to_2500_nm": 75}, "ground_state": {"method": "r²SCAN+rVV10", "program": "dft", "energy_above_hull_meV_per_atom": 112, "magnetic_order": "none"}, "notes_on_the_results": {"notes": ["The free electrons' plasma energy is 4.85 eV (5.3 along a, 4.5 along b and 4.7 along c). The plasmon is given for light polarised along a, where the crystal conducts best. That polarisation's ε₁ first rises through zero at 6.35 eV, but with an ε₂ of 2.1 that is too damped to count as a plasmon. With such a loss a zero counts only if its width is under a fifth of its energy, and this one's width is 2.05 eV. The lowest zero that is sharp, or has little loss, is the plasmon at 18.38 eV. By axis, the lowest plasmons are: none under 8 eV (a zero at 6.35 eV is too damped) along a, none under 8 eV (a zero at 5.80 eV is too damped) along b and 5.22 eV along c.", "Up to 8 eV, the mean ε₂ of the transitions between bands has a local peak of 134 at 0.6 eV. For light polarised along a, the ε₂ of the transitions between bands is already over 1 at 0.3 eV, the lowest energy that is looked at, so no onset is given. A clear window, in which it stays under 1 just above the plasmon, is looked for only where the plasmon lies under 5 eV.", "At 633 nm, by axis, ε is −22 + 10i along a, −14 + 17i along b and −17 + 14i along c. Depending on the polarisation, it reflects 85% along a, 70% along b and 75% along c, a contrast of 14 points by the unrounded values.", "Between 0.5 and 5 eV, a small sphere of it in water absorbs with its most prominent peak at 4.36 eV, where its cross-section for each volume is 190 μm² per μm³ and ε is −2.5 + 1.4i for the polarisation that absorbs most. The sphere's plasmon needs ε₁ near −3.5 and a small ε₂.", "From 5.23 eV to 6.35 eV, ε₁ is negative for one polarisation and positive for another, and that is the widest of several such stretches. But to count as hyperbolic it has to be larger in size than ε₂ in both, and no such range is 0.05 eV wide. Within that stretch it comes nearest at 5.66 eV, where ε is −0.64 + 2.2i along a, −0.33 + 2.1i along b and 0.55 + 1.9i along c."]}, "run_times": {"this_property": ["r²SCAN+rVV10 single point with independent-particle optics (7 atoms, 300 k-points, 150-point k-mesh for the optics, 115 bands, k·p interpolation between the k-points): 88 s on 4 vCPUs (Intel Xeon)."]}}